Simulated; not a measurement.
{"subject": "A step of wet etching: the Si–N bond of Si(NH₂)₂F–NHSiH₃, attacked in water by HO₂⁻, keeping its O–O bond, with 3 further water molecules", "context": "The cluster is a free molecule that stands for one site of silicon nitride, with no lattice to hold it. The etchant is met in the SC-1 clean. Clusters and etchants are crossed systematically, so this needn't be a workable etch, and one step's rate isn't a film's etch rate.", "cluster_smiles": "N[Si:1](N)(F)[NH:2][SiH3]", "etchant_smiles": "[O-:3]O", "numbered_atoms": "1 is the centre, 2 leaves it, and 3 or an atom like it attacks. Protons on N, O, S and halogens are free to move, so the names are of the starting forms.", "total_charge": -1, "method": {"search": "A learned potential (OrbMol-v2), with a correction for the solvent that we fitted to DFT, searched at random for the complexes, intermediates and saddles, with protons passing directly or by way of the other molecules. It kept only paths on which the named etchant breaks the named bond, though a water may bind the centre too, and which leave the cluster's other bonds whole. So an attack by another of the molecules, on another bond or on a capping group may be faster. Most of that search ran on a quicker network that we taught to copy the potential, which then refined the lowest. All structures are closed shells, so no path by way of radicals, or of the solid's own electrons and holes, was searched.", "structures_and_vibrations": "B3LYP-D4 in PySCF, in a C-PCM continuum of water with SMD's radii (but at least 2 Å for metals), then converged the lowest candidates, followed each saddle downhill to both its ends by relaxations in short steps, and gave the vibrations, by differences of its forces. Its basis is def2-SVP on H to F, and def2-TZVP on heavier atoms without the main groups' f functions, with diffuse functions on N, chalcogens and halogens. Every structure, vibration and energy here is from DFT or beyond. ", "energies": "Final energies are single points by PySCF, in the def2-TZVPD basis with density fitting, in SMD's continuum of water at 25 °C, with SMD18's radii for Br and I and at least 2 Å for each metal. Elements past Kr have def2's scalar-relativistic core potentials, and there is no other relativity, no spin–orbit coupling and no counterpoise correction. The second continuum is C-PCM, with 1.2 times the van der Waals radii (1.32 Å for H, and at least 2.4 Å for metals) and no surface tensions. The values in a vacuum are on the same structures. There most ions with two or more negative charges don't bind their last electrons, which only the basis holds in. CCSD(T) is a composite estimate of its basis limit in a vacuum, with ωB97M-V's solvation energy added: Hartree–Fock in quadruple zeta, MP2's correlation extrapolated from triple and quadruple zeta (both by PySCF), and Psi4's DLPNO-CCSD(T) less its local MP2 in triple zeta, with its normal cut-offs, but for a tight one on pairs and looser ones on triples. The bases are jun-cc-pV(n+d)Z for H, B to F and Al to Cl, cc-pwCVnZ for the d block, and aug-cc-pwCVnZ less its highest diffuse shell for the heavier p block, with core potentials from Cu on. The d block's outer cores and the heavier p block's d shells are correlated, and other cores are frozen. On 14 small reactions of ours, the local approximation was 0.014 eV (0.6% of their mean size) from canonical CCSD(T) on average, and at most 0.04 eV (3%), and bound every complex a little too weakly.", "charges_and_bond_orders": "Charges, Wiberg's bond orders (both in intrinsic atomic orbitals) and frontier levels are ωB97M-V's in SMD. Atoms are numbered by their lines in that point's own structure, and angles are in degrees.", "free_energies": "A free energy adds to each method's energy the zero-point and thermal terms of a rigid rotor and harmonic oscillator, with Grimme's free-rotor entropy for soft modes, at 1 mol/L. Each state is the lowest arrangement that was found for it, with no symmetry number or entropy of conformers, so values are for one bond. Changes of conformer and of hydrogen bonds, the moves of protons away from an intermediate's centre or within the reactants' and products' complexes, and a metal's uptake of water are all taken to be fast.", "barriers_and_rates": "The barrier is the largest rise in free energy along the path, from the separate reactants, their complex, or any intermediate that is reached before that rise's top. B3LYP-D4, with estimated thermal terms, judges which minima off the path are so reached. But where such a minimum seemed deep enough to raise the barrier, and its way in lay within about 30 kJ/mol of that top, ωB97M-V at 25 °C settles it for all methods. Every method's barrier is along the path that is lowest by ωB97M-V, which needn't be its own lowest. Rates are Eyring's, with no tunnelling or recrossing. The continuum is that of pure water at 25 °C at every temperature, which is a rough stand-in for a hot or concentrated bath, and its own entropy is counted in the energy. Bringing molecules together costs a gas's entropy here, so a barrier from the separate reactants probably grows too fast with temperature, by roughly 15 kJ/mol in 100 K, and these rates give no reliable activation energy."}, "known_errors": "These calculations missed their check against measurements, in every method. On 31 measured rates of molecules in water, ωB97M-V's barriers are 13 kJ/mol (17%) off on average, which is over a hundredfold in rate. It orders 49 of 53 clearly different pairs of molecules' rates rightly, but its differences are about as far off as the measured ones are large. Against 19 etch rates of Si, Ge and their compounds, each taken as one site's barrier, it's 27 kJ/mol (30%) off, and orders only 16 of 21 clear pairs rightly, so it doesn't predict selectivities. Its 22 activation energies are 30 kJ/mol (51%) too low on average. No molecule tested an oxidation, fluoride's attack on Si, or any bond of Si or Ge but Si–O, and nothing tested HfO₂, ZrO₂, a low-k film or any III–V compound but AlN. For Si–N bonds, ωB97M-V's barriers are 38 kJ/mol (40%) too low on average against six etch rates of silicon nitride, and they wrongly make it faster than silica in dilute HF. In our own tests, three new searches in place of the one, with an earlier and less thorough way of following them up, moved 102 barriers by 4 kJ/mol (6%) on average, 13 of them by over 10, and by at most 26. Converging and vibrating the structures again in a triple-zeta basis on every atom moved 21 smaller cases' barriers by 1.2 kJ/mol (1.4%) on average, and by at most 4. The forces leave out the grid's response. Adding it, on a finer grid, moved 34 structures' free energies by 0.3 kJ/mol on average (0.4% of a typical barrier), and by at most 3.", "separate_reactants": {"about": "The zero of every level is the cluster alone at 1 mol/L, and the etchant together with its waters at 1 mol/L, each in the continuum. The etchant's waters are arranged as in a further search, for forms with fewer hydrogen bonds, whose softer vibrations lower the free energy. ", "cluster": {"centre": "Si2", "centre's_charge": 1.85, "centre's_neighbours": [{"atoms": "Si2–N5", "group": "NH(Si), which leaves", "length_ang": 1.715, "bond_order": 0.76, "charge": -1.21, "hydrogen_bonds_accepted": 0}, {"atoms": "Si2–N1", "group": "NH₂", "length_ang": 1.704, "bond_order": 0.82, "charge": -1.06, "hydrogen_bonds_accepted": 0, "angle_from_the_leaving_atom": 121}, {"atoms": "Si2–N3", "group": "NH₂", "length_ang": 1.691, "bond_order": 0.86, "charge": -1.05, "hydrogen_bonds_accepted": 0, "angle_from_the_leaving_atom": 106}, {"atoms": "Si2–F4", "group": "F", "length_ang": 1.635, "bond_order": 0.59, "charge": -0.6, "hydrogen_bonds_accepted": 0, "angle_from_the_leaving_atom": 104}], "highest_filled_eV": -9.524, "lowest_empty_eV": 0.815}, "etchant_with_its_waters": {"molecules": "HO₂⁻ + 3 H₂O", "highest_filled_eV": -8.871, "imaginary_modes_counted_as_real_per_cm": ["54i"]}}, "mechanism": "associative: the centre takes a new group, and the bond breaks afterwards", "lowest_path_found": [{"point": "the reactants' complex", "molecules": "Si₂H₈N₃F + HO₂⁻ + 3 H₂O", "free_energy_at_25_C_kJ_per_mol": {"ωB97M-V": 26.6, "PBE0-D3(BJ)": 22.6, "r²SCAN-D4": 19.5, "LC-ωPBE-D3(BJ)": 29.2, "ωB97M-V in C-PCM": 29.5}, "energy_without_thermal_terms_by_ωB97M-V_kJ_per_mol": -44.2, "centre": "Si2", "centre's_charge": 1.85, "centre's_neighbours": [{"atoms": "Si2–N5", "group": "NH(Si), which leaves", "length_ang": 1.697, "bond_order": 0.81, "charge": -1.21, "hydrogen_bonds_accepted": 0}, {"atoms": "Si2–N1", "group": "NH₂", "length_ang": 1.716, "bond_order": 0.8, "charge": -1.03, "hydrogen_bonds_accepted": 1, "angle_from_the_leaving_atom": 112}, {"atoms": "Si2–N3", "group": "NH₂", "length_ang": 1.711, "bond_order": 0.81, "charge": -1.03, "hydrogen_bonds_accepted": 1, "angle_from_the_leaving_atom": 113}, {"atoms": "Si2–F4", "group": "F", "length_ang": 1.635, "bond_order": 0.6, "charge": -0.59, "hydrogen_bonds_accepted": 0, "angle_from_the_leaving_atom": 105}]}, {"point": "saddle 1", "what": "Between the two ends of its descents, Si2–O7 forms.", "unstable_mode_per_cm": "50i", "that_mode_mostly_changes": ["Si2–O7"], "free_energy_at_25_C_kJ_per_mol": {"ωB97M-V": 43.7, "PBE0-D3(BJ)": 43.2, "r²SCAN-D4": 37.5, "LC-ωPBE-D3(BJ)": 47.9, "ωB97M-V in C-PCM": 46.2}, "energy_without_thermal_terms_by_ωB97M-V_kJ_per_mol": -33.1, "centre": "Si2", "centre's_charge": 1.84, "centre's_neighbours": [{"atoms": "Si2–N5", "group": "NH(Si), which leaves", "length_ang": 1.709, "bond_order": 0.78, "charge": -1.19, "hydrogen_bonds_accepted": 0}, {"atoms": "Si2–N1", "group": "NH₂", "length_ang": 1.715, "bond_order": 0.8, "charge": -1.02, "hydrogen_bonds_accepted": 1, "angle_from_the_leaving_atom": 120}, {"atoms": "Si2–N3", "group": "NH₂", "length_ang": 1.719, "bond_order": 0.79, "charge": -1.02, "hydrogen_bonds_accepted": 1, "angle_from_the_leaving_atom": 111}, {"atoms": "Si2–F4", "group": "F", "length_ang": 1.65, "bond_order": 0.57, "charge": -0.6, "hydrogen_bonds_accepted": 0, "angle_from_the_leaving_atom": 100}, {"atoms": "Si2–O7", "group": "O(O)", "length_ang": 2.796, "bond_order": 0.08, "charge": -0.58, "hydrogen_bonds_accepted": 2, "angle_from_the_leaving_atom": 78}]}, {"point": "intermediate 1", "what": "an adduct", "molecules": "Si₂H₉N₃O₂F⁻ + 3 H₂O", "free_energy_at_25_C_kJ_per_mol": {"ωB97M-V": 3.5, "PBE0-D3(BJ)": 9.0, "r²SCAN-D4": -0.7, "LC-ωPBE-D3(BJ)": 10.9, "ωB97M-V in C-PCM": -0.1}, "energy_without_thermal_terms_by_ωB97M-V_kJ_per_mol": -86.7, "centre": "Si2", "centre's_charge": 1.77, "centre's_neighbours": [{"atoms": "Si2–N5", "group": "NH(Si), which leaves", "length_ang": 1.752, "bond_order": 0.71, "charge": -1.19, "hydrogen_bonds_accepted": 0}, {"atoms": "Si2–N1", "group": "NH₂", "length_ang": 1.737, "bond_order": 0.79, "charge": -1.05, "hydrogen_bonds_accepted": 0, "angle_from_the_leaving_atom": 121}, {"atoms": "Si2–N3", "group": "NH₂", "length_ang": 1.772, "bond_order": 0.69, "charge": -1.0, "hydrogen_bonds_accepted": 1, "angle_from_the_leaving_atom": 117}, {"atoms": "Si2–F4", "group": "F", "length_ang": 1.757, "bond_order": 0.43, "charge": -0.66, "hydrogen_bonds_accepted": 0, "angle_from_the_leaving_atom": 89}, {"atoms": "Si2–O7", "group": "O(O)", "length_ang": 1.839, "bond_order": 0.47, "charge": -0.56, "hydrogen_bonds_accepted": 1, "angle_from_the_leaving_atom": 86}]}, {"point": "saddle 2", "what": "Between the two ends of its descents, H16 moves from O8 to N5.", "unstable_mode_per_cm": "913i", "that_mode_mostly_changes": ["O8–H16", "N5–H16"], "free_energy_at_25_C_kJ_per_mol": {"ωB97M-V": 39.9, "PBE0-D3(BJ)": 32.8, "r²SCAN-D4": 23.8, "LC-ωPBE-D3(BJ)": 39.2, "ωB97M-V in C-PCM": 41.6}, "energy_without_thermal_terms_by_ωB97M-V_kJ_per_mol": -44.0, "note": "By ωB97M-V, with the thermal terms, it lies under a neighbouring minimum, and so is no barrier from that side.", "centre": "Si2", "centre's_charge": 1.77, "centre's_neighbours": [{"atoms": "Si2–N5", "group": "NH₂(Si), which leaves", "length_ang": 1.944, "bond_order": 0.47, "charge": -1.06, "hydrogen_bonds_accepted": 0}, {"atoms": "Si2–N1", "group": "NH₂", "length_ang": 1.747, "bond_order": 0.75, "charge": -1.02, "hydrogen_bonds_accepted": 1, "angle_from_the_leaving_atom": 91}, {"atoms": "Si2–N3", "group": "NH₂", "length_ang": 1.748, "bond_order": 0.75, "charge": -1.01, "hydrogen_bonds_accepted": 1, "angle_from_the_leaving_atom": 93}, {"atoms": "Si2–F4", "group": "F", "length_ang": 1.722, "bond_order": 0.47, "charge": -0.66, "hydrogen_bonds_accepted": 0, "angle_from_the_leaving_atom": 173}, {"atoms": "Si2–O7", "group": "O(O)", "length_ang": 1.735, "bond_order": 0.63, "charge": -0.6, "hydrogen_bonds_accepted": 0, "angle_from_the_leaving_atom": 89}], "other_changing_bonds": [{"atoms": "N5–H16", "length_ang": 1.251, "bond_order": 0.45}, {"atoms": "O8–H16", "length_ang": 1.241, "bond_order": 0.39}]}, {"point": "intermediate 2", "what": "an adduct", "molecules": "Si₂H₉N₃O₂F⁻ + 3 H₂O", "free_energy_at_25_C_kJ_per_mol": {"ωB97M-V": 42.8, "PBE0-D3(BJ)": 38.4, "r²SCAN-D4": 30.9, "LC-ωPBE-D3(BJ)": 43.2, "ωB97M-V in C-PCM": 47.6}, "energy_without_thermal_terms_by_ωB97M-V_kJ_per_mol": -46.9, "centre": "Si2", "centre's_charge": 1.79, "centre's_neighbours": [{"atoms": "Si2–N5", "group": "NH₂(Si), which leaves", "length_ang": 2.026, "bond_order": 0.4, "charge": -0.98, "hydrogen_bonds_accepted": 0}, {"atoms": "Si2–N1", "group": "NH₂", "length_ang": 1.742, "bond_order": 0.75, "charge": -1.02, "hydrogen_bonds_accepted": 1, "angle_from_the_leaving_atom": 92}, {"atoms": "Si2–N3", "group": "NH₂", "length_ang": 1.745, "bond_order": 0.76, "charge": -1.01, "hydrogen_bonds_accepted": 1, "angle_from_the_leaving_atom": 88}, {"atoms": "Si2–F4", "group": "F", "length_ang": 1.706, "bond_order": 0.49, "charge": -0.65, "hydrogen_bonds_accepted": 0, "angle_from_the_leaving_atom": 174}, {"atoms": "Si2–O7", "group": "O(O)", "length_ang": 1.709, "bond_order": 0.68, "charge": -0.61, "hydrogen_bonds_accepted": 0, "angle_from_the_leaving_atom": 88}]}, {"point": "saddle 3", "what": "Between the two ends of its descents, Si2–N5 breaks.", "unstable_mode_per_cm": "55i", "that_mode_mostly_changes": ["Si2–N5"], "free_energy_at_25_C_kJ_per_mol": {"ωB97M-V": 49.4, "PBE0-D3(BJ)": 49.8, "r²SCAN-D4": 42.3, "LC-ωPBE-D3(BJ)": 57.6, "ωB97M-V in C-PCM": 51.2}, "energy_without_thermal_terms_by_ωB97M-V_kJ_per_mol": -30.2, "centre": "Si2", "centre's_charge": 1.87, "centre's_neighbours": [{"atoms": "Si2–N5", "group": "NH₂(Si), which leaves", "length_ang": 2.868, "bond_order": 0.08, "charge": -1.04, "hydrogen_bonds_accepted": 0}, {"atoms": "Si2–N1", "group": "NH₂", "length_ang": 1.715, "bond_order": 0.79, "charge": -1.03, "hydrogen_bonds_accepted": 1, "angle_from_the_leaving_atom": 81}, {"atoms": "Si2–N3", "group": "NH₂", "length_ang": 1.721, "bond_order": 0.78, "charge": -1.03, "hydrogen_bonds_accepted": 1, "angle_from_the_leaving_atom": 76}, {"atoms": "Si2–F4", "group": "F", "length_ang": 1.635, "bond_order": 0.59, "charge": -0.6, "hydrogen_bonds_accepted": 0, "angle_from_the_leaving_atom": 176}, {"atoms": "Si2–O7", "group": "O(O)", "length_ang": 1.659, "bond_order": 0.74, "charge": -0.62, "hydrogen_bonds_accepted": 0, "angle_from_the_leaving_atom": 82}]}, {"point": "the products' complex", "molecules": "SiH₆N₂O₃F⁻ + SiH₅N + 2 H₂O", "free_energy_at_25_C_kJ_per_mol": {"ωB97M-V": -14.8, "PBE0-D3(BJ)": -8.9, "r²SCAN-D4": -18.1, "LC-ωPBE-D3(BJ)": -6.6, "ωB97M-V in C-PCM": -13.5}, "energy_without_thermal_terms_by_ωB97M-V_kJ_per_mol": -105.1, "centre": "Si2", "centre's_charge": 1.81, "centre's_neighbours": [{"atoms": "Si2–N5", "group": "NH₂(Si), which leaves", "length_ang": 3.915, "bond_order": 0, "charge": -1.03, "hydrogen_bonds_accepted": 1}, {"atoms": "Si2–N1", "group": "NH₂", "length_ang": 1.74, "bond_order": 0.76, "charge": -1.03, "hydrogen_bonds_accepted": 1}, {"atoms": "Si2–N3", "group": "NH₂", "length_ang": 1.76, "bond_order": 0.71, "charge": -1.01, "hydrogen_bonds_accepted": 1}, {"atoms": "Si2–F4", "group": "F", "length_ang": 1.778, "bond_order": 0.43, "charge": -0.65, "hydrogen_bonds_accepted": 1}, {"atoms": "Si2–O8", "group": "O(O)", "length_ang": 1.802, "bond_order": 0.5, "charge": -0.58, "hydrogen_bonds_accepted": 0}, {"atoms": "Si2–O11", "group": "OH", "length_ang": 1.693, "bond_order": 0.69, "charge": -0.93, "hydrogen_bonds_accepted": 0}]}], "barrier": {"at_25_C_kJ_per_mol": {"ωB97M-V": 49.4, "PBE0-D3(BJ)": 49.8, "r²SCAN-D4": 48.9, "LC-ωPBE-D3(BJ)": 57.6, "ωB97M-V in C-PCM": 51.3}, "range_over_the_methods_kJ_per_mol": 8.7, "that_range_as_percent_of_ωB97M-V's_barrier": 18, "by_ωB97M-V_it_runs": "from the separate reactants to saddle 3", "its_parts_by_ωB97M-V_kJ_per_mol": {"energy_in_a_vacuum": -65.4, "the_continuum": 35.2, "zero_point_energy": 16.4, "thermal_enthalpy": -7.1, "minus_T_times_entropy": 70.3}, "the_same_rise_by_the_structures'_B3LYP-D4_kJ_per_mol": 52.0}, "rates": [{"celsius": 25, "barrier_by_ωB97M-V_kJ_per_mol": 49.4, "log10_of_the_rate_per_second_with_1_mol_per_L_of_etchant": {"ωB97M-V": 4.1, "PBE0-D3(BJ)": 4.1, "r²SCAN-D4": 4.2, "LC-ωPBE-D3(BJ)": 2.7, "ωB97M-V in C-PCM": 3.8}, "log10_of_the_dilute_rate_constant_from_the_separate_reactants_by_ωB97M-V_L_per_mol_s": 4.1}, {"celsius": 80, "barrier_by_ωB97M-V_kJ_per_mol": 61.8, "log10_of_the_rate_per_second_with_1_mol_per_L_of_etchant": {"ωB97M-V": 3.7, "PBE0-D3(BJ)": 3.7, "r²SCAN-D4": 4.8, "LC-ωPBE-D3(BJ)": 2.5, "ωB97M-V in C-PCM": 3.5}}], "other_minima": [{"point": "intermediate 3", "what": "an adduct", "molecules": "Si₂H₉N₃O₂F⁻ + 3 H₂O", "free_energy_at_25_C_kJ_per_mol": {"ωB97M-V": 3.1, "PBE0-D3(BJ)": 5.1, "r²SCAN-D4": -6.6, "LC-ωPBE-D3(BJ)": 5.7, "ωB97M-V in C-PCM": 5.5}, "energy_without_thermal_terms_by_ωB97M-V_kJ_per_mol": -82.8, "centre": "Si2", "centre's_charge": 1.79, "centre's_neighbours": [{"atoms": "Si2–N5", "group": "NH(Si), which leaves", "length_ang": 1.74, "bond_order": 0.75, "charge": -1.18, "hydrogen_bonds_accepted": 0}, {"atoms": "Si2–N1", "group": "NH₂", "length_ang": 1.744, "bond_order": 0.75, "charge": -1.03, "hydrogen_bonds_accepted": 1, "angle_from_the_leaving_atom": 125}, {"atoms": "Si2–N3", "group": "NH₃", "length_ang": 1.981, "bond_order": 0.43, "charge": -0.76, "hydrogen_bonds_accepted": 0, "angle_from_the_leaving_atom": 89}, {"atoms": "Si2–F4", "group": "F", "length_ang": 1.72, "bond_order": 0.47, "charge": -0.64, "hydrogen_bonds_accepted": 0, "angle_from_the_leaving_atom": 90}, {"atoms": "Si2–O8", "group": "O(O)", "length_ang": 1.701, "bond_order": 0.68, "charge": -0.61, "hydrogen_bonds_accepted": 0, "angle_from_the_leaving_atom": 119}]}], "net_reaction": {"about": "That bond's reaction with the neutral reagent, between separate molecules in the continuum with no explicit water, each at 1 mol/L but for water, which is pure. Against eight measured equilibria, ωB97M-V's net reactions are 28 kJ/mol (109%) too favourable for the four in which HF replaces a borate's OH, and 6 (47%) off on average for the rest.", "smiles": "N[Si](N)(F)N[SiH3] + OO >> N[SiH3] + N[Si](N)(F)OO", "free_energy_at_25_C_kJ_per_mol": {"ωB97M-V": -17.9, "PBE0-D3(BJ)": -13.3, "r²SCAN-D4": -22.1, "LC-ωPBE-D3(BJ)": -12.0, "CCSD(T)": -17.3, "ωB97M-V in C-PCM": -21.9}, "energy_without_thermal_terms_by_ωB97M-V_kJ_per_mol": -13.6}, "other_saddles_or_held_points": {"about": "These are the structures' own B3LYP-D4 energies, with no thermal terms, above the reactants' complex. None is on the paths above.", "list": [{"between": ["an adduct", "an adduct"], "is_a_saddle": true, "energy_kJ_per_mol": -7.3, "changing_bonds_ang": ["N–H 1.25", "O–H 1.27"]}, {"between": ["intermediate 3", "intermediate 1"], "is_a_saddle": true, "energy_kJ_per_mol": -4.9, "changing_bonds_ang": ["N–H 1.34", "O–H 1.16"]}, {"between": ["an adduct", "an adduct"], "is_a_saddle": true, "energy_kJ_per_mol": 0.8, "changing_bonds_ang": ["N–H 1.22", "O–H 1.31"]}, {"between": ["an adduct", "an adduct"], "is_a_saddle": true, "energy_kJ_per_mol": 3.7, "changing_bonds_ang": ["N–H 1.30", "O–H 1.22"]}, {"between": ["an adduct", "an adduct"], "is_a_saddle": true, "energy_kJ_per_mol": 11.7, "changing_bonds_ang": ["N–H 1.26", "O–H 1.26"]}, {"between": ["the products' complex", "an adduct"], "is_a_saddle": true, "energy_kJ_per_mol": 11.7, "changing_bonds_ang": ["Si–N 2.62"]}, {"between": ["an adduct", "an adduct"], "is_a_saddle": true, "energy_kJ_per_mol": 16.2, "changing_bonds_ang": ["Si–O 2.62"]}, {"between": ["the reactants' complex", "an adduct"], "is_a_saddle": true, "energy_kJ_per_mol": 33.8, "changing_bonds_ang": ["Si–O 2.65"]}]}, "starts_in_the_search": 7234, "series": ["Si–NHSiH₃, with NH₂ or F on the centre, in which what changes is the number of F groups on the centre", "Si(NH₂)₂F–NHSiH₃ with each etchant"], "structures_ang": {"the separate cluster": ["N 1.978 -0.869 -0.623", "Si 0.960 0.347 0.002", "N 0.680 -0.005 1.632", "F 1.819 1.703 -0.305", "N -0.572 0.676 -0.695", "Si -2.114 -0.007 -0.296", "H 1.685 -1.843 -0.571", "H 2.507 -0.700 -1.476", "H 1.382 -0.459 2.212", "H -0.009 0.494 2.191", "H -0.570 1.290 -1.511", "H -3.070 0.368 -1.366", "H -2.635 0.493 1.004", "H -2.042 -1.488 -0.196"], "the reactants' complex": ["N 0.342 -0.853 -2.226", "Si -1.009 0.090 -1.748", "N -2.265 -1.013 -1.381", "F -1.447 1.104 -2.953", "N -0.629 1.106 -0.444", "Si -0.914 2.776 -0.117", "O 1.898 -1.227 0.182", "O 0.996 -0.686 1.202", "O -1.111 -2.333 1.013", "O 1.848 -1.813 3.431", "O 2.122 1.637 1.775", "H 1.364 -1.140 -0.648", "H 0.163 -1.774 -2.627", "H -3.110 -0.641 -0.949", "H -2.518 -1.720 -2.072", "H -0.070 0.599 0.267", "H -2.065 3.245 -0.927", "H 0.252 3.642 -0.440", "H -1.221 2.964 1.324", "H 1.696 0.754 1.545", "H -1.553 -1.987 0.209", "H -0.322 -1.729 1.123", "H 1.078 -0.391 -2.762", "H 2.595 -1.273 3.728", "H 1.541 -1.376 2.577", "H 2.338 2.038 0.921"], "saddle 1": ["N 1.442 1.139 -0.278", "Si 0.535 0.603 1.075", "N -0.704 1.686 1.573", "F 1.713 0.554 2.230", "N -0.009 -1.015 1.150", "Si 0.711 -2.395 1.903", "O -1.250 0.469 -1.073", "O -2.494 0.766 -0.363", "O -0.638 2.655 -2.290", "O -0.998 -1.861 -2.136", "O 1.765 -1.232 -1.948", "H 2.349 1.560 -0.079", "H 0.959 1.668 -1.004", "H -1.110 1.531 2.497", "H -0.542 2.684 1.436", "H -0.771 -1.216 0.503", "H -0.075 -3.587 1.498", "H 0.697 -2.295 3.386", "H 2.127 -2.596 1.496", "H -2.110 1.184 0.450", "H -0.918 1.795 -1.812", "H -0.817 3.365 -1.657", "H -1.207 -2.533 -1.471", "H -1.196 -0.965 -1.686", "H 1.708 -0.441 -1.362", "H 0.831 -1.523 -2.039"], "intermediate 1": ["N 0.935 -1.849 -2.027", "Si 0.709 -0.558 -0.886", "N 0.900 -0.805 0.858", "F 2.411 -0.134 -0.995", "N 0.311 1.061 -1.423", "Si 1.409 2.361 -1.632", "O -1.107 -0.835 -0.796", "O -1.471 -2.186 -0.407", "O 0.222 1.498 2.178", "O -2.499 -1.674 2.113", "O -2.256 0.845 1.060", "H 0.237 -2.584 -2.092", "H 1.870 -2.221 -2.170", "H 1.838 -1.078 1.150", "H 0.234 -1.444 1.291", "H -0.673 1.288 -1.554", "H 0.607 3.566 -1.990", "H 2.182 2.708 -0.406", "H 2.401 2.167 -2.724", "H -1.455 1.216 1.496", "H 0.664 2.242 1.743", "H 0.540 0.676 1.680", "H -1.827 -1.807 2.800", "H -1.831 -2.062 0.508", "H -2.469 -0.705 1.912", "H -1.880 0.314 0.315"], "saddle 2": ["N -0.856 2.067 1.439", "Si -0.878 0.445 0.791", "N -2.026 -0.226 -0.344", "F -1.825 -0.126 2.111", "N 0.364 0.954 -0.616", "Si 0.285 0.586 -2.328", "O 0.340 -0.618 1.421", "O 1.669 -0.481 0.830", "O 1.671 -2.817 -0.466", "O 1.899 1.870 2.423", "O -1.125 -2.926 -0.890", "H -1.533 2.278 2.170", "H -0.779 2.861 0.806", "H -2.933 -0.476 0.045", "H -2.173 0.232 -1.241", "H 1.261 0.279 -0.062", "H 1.385 1.304 -3.018", "H 0.442 -0.871 -2.522", "H -1.003 1.017 -2.931", "H 0.660 1.925 -0.488", "H 1.740 -1.957 0.039", "H 1.968 -3.499 0.154", "H 0.954 2.055 2.204", "H 2.063 1.032 1.939", "H -1.414 -1.995 -0.722", "H -0.153 -2.911 -0.744"], "intermediate 2": ["N -0.929 1.633 1.432", "Si -0.970 0.008 0.805", "N -2.097 -0.615 -0.373", "F -1.938 -0.561 2.090", "N 0.258 0.491 -0.732", "Si 0.437 2.076 -1.511", "O 0.264 -1.017 1.394", "O 1.653 -0.794 0.979", "O 1.795 -2.815 -0.664", "O 1.830 1.484 2.414", "O -0.923 -3.101 -1.297", "H -1.591 1.825 2.182", "H -0.879 2.452 0.831", "H -3.032 -0.830 -0.033", "H -2.162 -0.178 -1.291", "H 0.084 -0.221 -1.452", "H 1.320 1.945 -2.692", "H -0.903 2.547 -1.929", "H 1.026 3.004 -0.524", "H 1.148 0.151 -0.258", "H 2.296 -2.518 -1.438", "H 1.799 -2.023 -0.029", "H 0.892 1.705 2.211", "H 1.932 0.622 1.926", "H -1.344 -2.275 -0.955", "H 0.033 -2.998 -1.086"], "saddle 3": ["N -0.916 1.513 1.527", "Si -1.156 -0.150 1.177", "N -2.150 -0.643 -0.138", "F -2.038 -0.675 2.450", "N 0.328 0.609 -1.157", "Si 0.650 2.185 -1.781", "O 0.171 -1.115 1.424", "O 1.507 -0.755 0.940", "O 1.771 -2.647 -0.828", "O 1.879 1.477 2.356", "O -0.961 -2.973 -1.378", "H -1.508 1.887 2.269", "H -0.880 2.176 0.756", "H -2.116 -0.074 -0.981", "H -3.122 -0.840 0.104", "H 0.064 -0.096 -1.846", "H 1.955 2.341 -2.486", "H -0.428 2.538 -2.740", "H 0.643 3.154 -0.655", "H 1.003 0.185 -0.493", "H 1.718 -1.925 -0.117", "H 2.131 -3.425 -0.377", "H 0.940 1.729 2.219", "H 1.892 0.611 1.859", "H -1.378 -2.205 -0.920", "H 0.001 -2.882 -1.185"], "the products' complex": ["N 1.621 0.132 -0.119", "Si 0.740 1.056 1.064", "N -0.982 1.372 0.887", "F 1.058 2.537 0.133", "N -0.399 -1.763 -1.402", "Si -1.119 -2.744 -0.169", "O 1.386 -1.224 2.412", "O 0.260 -0.403 2.008", "O -1.881 0.654 -1.669", "O 0.095 2.490 -2.461", "O 1.579 1.696 2.388", "H 2.076 -0.716 0.209", "H 2.245 0.637 -0.743", "H 0.327 -1.099 -1.084", "H -1.601 0.885 1.534", "H -0.067 -2.258 -2.231", "H -1.780 -3.895 -0.835", "H -0.148 -3.283 0.828", "H -2.138 -1.968 0.579", "H -1.234 2.359 0.874", "H -1.609 0.913 -0.742", "H -1.475 -0.243 -1.756", "H -0.623 1.832 -2.317", "H 0.496 2.573 -1.572", "H 1.166 -2.078 1.997", "H 2.007 2.539 2.187"], "intermediate 3": ["N -1.262 1.707 1.049", "Si -0.192 0.880 -0.052", "N -1.584 -0.510 -0.290", "F 1.035 2.069 0.137", "N -0.162 1.117 -1.776", "Si 0.816 2.253 -2.629", "O 0.394 -1.497 1.184", "O 0.894 -0.233 0.640", "O -0.890 -0.267 3.196", "O 2.519 -2.455 2.367", "O 0.199 -2.936 -0.980", "H -1.028 2.669 1.284", "H -2.271 1.618 0.945", "H -1.886 -0.904 0.604", "H -2.415 -0.141 -0.763", "H -0.767 0.549 -2.365", "H 0.564 3.666 -2.240", "H 2.278 2.013 -2.494", "H 0.477 2.119 -4.073", "H -1.237 -1.303 -0.842", "H -0.407 -0.842 2.538", "H -1.079 0.530 2.651", "H 3.017 -2.913 1.676", "H 1.705 -2.082 1.894", "H 0.949 -2.693 -1.542", "H 0.334 -2.415 -0.120"]}, "run_times": ["search by a learned potential (OrbMol-v2) plus a model of solvation (26 atoms): 914 s on 32 vCPUs (AMD EPYC).", "convergence of saddles, with the descents to their ends, by B3LYP-D4 in C-PCM water, in PySCF, 11 runs (26 atoms): 178 to 681 s each on 8 vCPUs (AMD EPYC).", "relaxation of the lowest candidates by B3LYP-D4 in C-PCM water, in PySCF, 5 runs (26 atoms): 307 to 418 s each on 8 vCPUs (AMD EPYC).", "vibrations by B3LYP-D4 in C-PCM water, in PySCF, 9 runs (14 to 26 atoms): 147 to 1,408 s each on 16 vCPUs (AMD EPYC, Intel Xeon).", "def2-TZVPD single points in PySCF, in four functionals in SMD water, and in ωB97M-V also in C-PCM and a vacuum, 19 runs (4 to 26 atoms): 22 to 1,058 s each on 4 vCPUs (AMD EPYC, Intel Xeon).", "search by a learned potential (OrbMol-v2) plus a model of solvation, 3 runs (11 to 14 atoms): 86 to 329 s each on 16 vCPUs (AMD EPYC).", "relaxation of the lowest candidates by B3LYP-D4 in C-PCM water, in PySCF, 5 runs (4 to 14 atoms): 19 to 169 s each on 4 vCPUs (AMD EPYC).", "vibrations by B3LYP-D4 in C-PCM water, in PySCF, 4 runs (4 to 12 atoms): 13 to 170 s each on 4 vCPUs (AMD EPYC).", "search by a learned potential (OrbMol-v2) plus a model of solvation, 2 runs (4 to 7 atoms): 22 to 60 s each on 4 vCPUs (AMD EPYC)."]}